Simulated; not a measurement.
{"formula": "Pb3Zn3WO6(PO4)2", "space_group": "P321", "property": "spin–orbit splittings at the band edges", "method": {"name": "r²SCAN with spin–orbit coupling", "program": "dft", "known_error": "In our tests on 11 semiconductors with no atom heavier than tellurium, r²SCAN's split-off energies were typically 5% under the measured ones (in Carrier and Wei, arXiv:cond-mat/0403409), while its gaps are usually too narrow, and its spin splittings have had only one test against measurement (Sakano et al., arXiv:1205.3005)."}, "notes": ["The bands, and so the gap, were made self-consistent with spin–orbit coupling, with no atom moved.", "Coordinates of k are in the reciprocal axes of the conventional cell.", "The remaining notes are on the crystal's structure and ground state.", "In a wide-gap oxide of Ti, V, Nb, Ta, Mo or W, the gap in r²SCAN is typically 0 to 15% below the measured edge of absorption, by our tests.", "With spin–orbit coupling a gap in r²SCAN is usually too narrow, so it needn't be nearer the real one than the gap without."], "values": {"r²SCAN_gap_without_the_coupling_eV": 3.61, "r²SCAN_gap_with_the_coupling_eV": 3.46, "valence_top_at": "near k = (0, 0, 0.12)", "conduction_bottom_at": "near k = (0.33, 0, 0)", "valence_spin_splitting_meV": 35, "conduction_spin_splitting_meV": 60, "conduction_spin_splitting_coefficient_α_eV_Å": 0.3}, "structure": {"cell": {"a": 8.413, "c": 5.159}, "sites": [["Pb", "3e", 0.4042, 0, 0], ["Zn", "3f", 0.7481, 0, 0.5], ["W", "1a", 0, 0, 0], ["P", "2d", "1/3", "2/3", 0.5523], ["O", "2d", "1/3", "2/3", 0.2574], ["O", "6g", 0.0901, 0.2145, 0.2143], ["O", "6g", 0.1963, 0.7207, 0.6683]], "relaxed_in": "r²SCAN", "starting_structure": "a measured one from the Crystallography Open Database"}, "ground_state": {"method": "r²SCAN", "program": "dft", "energy_above_hull_meV_per_atom": 0, "magnetic_order": "none"}, "notes_on_the_results": {"notes": ["Without the coupling, neither edge is a threefold level that lies clear of the other bands, so no split-off energy is given.", "Spins at the valence edge: the band's two branches lie 35 meV apart. The edge lies 0.152 Å⁻¹ from Γ, where time reversal makes them meet, and 31 meV higher than the band there. The mean of the two branches is higher at the edge too, and without the coupling the edge already lies 0.17 Å⁻¹ from Γ. So it has been moved by something besides the splitting, and no linear coefficient describes it. Close to Γ the band's branches part by 2αk, with α of 0.40 eV Å along [0 0 1] and next to nothing across it, which doesn't count as the edge's.", "Spins at the conduction edge: the band's two branches lie 60 meV apart. The edge lies 0.144 Å⁻¹ from M, where time reversal makes them meet, and 25 meV lower than the band there. Near M they part by 2αk, with a linear coefficient α of 0.30 eV Å roughly along [2 1 0] and next to nothing across it. The spins keep mostly to one axis, roughly along [2 1 0]. Their component along it makes up 98% of their squared length, with each direction of k weighted by its splitting squared. The points that are equivalent to it, or nearly, have other axes, and over them all the share is 50%. Rashba's pattern makes up 1% of the spins' squared length, with the same weights."]}, "run_times": {"this_property": ["r²SCAN+SOC single point with band energies (23 atoms, 36 k-points, with a search for the band edges over many further k-points): 62 s on 16 vCPUs (AMD EPYC)."]}}